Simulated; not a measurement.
{"formula": "La2IrPd3Ge4", "space_group": "P-4m2", "property": "plasma frequency and Fermi velocity", "method": {"name": "r²SCAN", "program": "The DFT code and BoltzTraP2 26.3.1", "known_error": "In our tests on 28 metals, its plasma frequencies missed the measured ones by 13% in the median and were mostly too high, most of all in the magnets Fe and FeSn, at 1.7 and 2.6 times the measured."}, "notes": ["BoltzTraP2 interpolated the bands from 660 irreducible k-points. The sums over the Fermi surface are at 300 K, without spin–orbit coupling. The plasma frequency is Drude's, unscreened. All electrons are taken to have one mean free path λ, which isn't calculated. Correlations that make electrons heavier are left out."], "caution": "The crystal's structure or ground state is in some doubt; see the notes after the results.", "structure": {"cell": {"a": 4.336, "c": 10.239}, "sites": [["La", "2g", 0, 0.5, 0.2541], ["Ir", "1a", 0, 0, 0], ["Pd", "1b", 0.5, 0.5, 0], ["Pd", "2g", 0, 0.5, 0.6287], ["Ge", "1c", 0.5, 0.5, 0.5], ["Ge", "1d", 0, 0, 0.5], ["Ge", "2g", 0, 0.5, 0.8743]], "relaxed_in": "r²SCAN", "starting_structure": "a calculated one from the Alexandria database"}, "values": {"plasma_frequency_eV": 3.89, "rms_fermi_velocity_1e5_m_per_s": 4.5, "resistivity_times_mean_free_path_1e-16_ohm_m2": 15.5, "lowest_plasma_frequency_eV": 1.48, "highest_plasma_frequency_eV": 4.65, "resistivity_times_mean_free_path_along_best_axis_1e-16_ohm_m2": 10.9, "resistivity_times_mean_free_path_along_worst_axis_1e-16_ohm_m2": 92.4}, "ground_state": {"method": "r²SCAN", "program": "dft", "energy_above_hull_meV_per_atom": 28, "magnetic_order": "none"}, "notes_on_the_results": {"notes": ["The plasma frequency is 4.65 eV in the ab plane and 1.48 along c, with a root mean square of 3.89. On their own k-mesh, these sums have 0.55 states per eV and atom at the Fermi level.", "The resistivity times λ is 10.9 × 10⁻¹⁶ Ω m² in the ab plane and 92.4 along c, with a harmonic mean of 15.5.", "The remaining notes are on the crystal's structure and ground state.", "Another structure of this formula, one from the Materials Project in space group P4mm, lies 24 meV per atom below the crystal."]}, "run_times": {"this_property": ["r²SCAN single point with band energies (10 atoms, 256 k-points, bands at 50 k-points): 37 s on 4 vCPUs (Intel Xeon).", "r²SCAN single point with band energies, 6 runs (10 atoms, 256 k-points): from 16 s (bands at 276 k-points) to 51 s (bands at 320 k-points) on 16 vCPUs, summing to 2.7 min.", "BoltzTraP2, band interpolation and Boltzmann transport, 4 runs (10 atoms, 7 bands): from 3 s (50 irreducible k-points) to 6 s (660 irreducible k-points) on 4 vCPUs (Intel Xeon), summing to 17 s.", "Together these used 47 vCPU-minutes."]}}